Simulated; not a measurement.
{"step": "HCHO* → HCO* + H*", "face": "Al₃Sc(111)", "about": "Part of a network of reactions for the thermal atomic layer deposition of Al3Sc on itself. The slab was cut from the crystal at rev-vdW-DF2's lattice (a = 4.094 Å), and is 7.3 Å thick, with its lowest 50% of atoms held and Al and Sc outermost. In rev-vdW-DF2 it had the lowest surface energy of 9 endings of 5 low-index faces that aren't polar, each in its smallest cell, at chemical potentials midway between those of the film's equilibria with its two neighbouring solids. In rev-vdW-DF2's tests of this slab with Cl, CO and an adatom, a finer k-mesh than the energies' moved an energy of adsorption by up to 0.03 eV (2.3%), a wider cell (where the site was the same) by 0.04 eV (2.8%), and more held layers by 0.11 eV (7.6%), where the percentages are of those energies' mean size.", "method": "Plane-wave PAW DFT in our DFT code. rev-vdW-DF2 made the structures and vibrations, from starts that learned potentials proposed, and r²SCAN+rVV10, optB88-vdW and RPBE are single points on those structures. optB88-vdW is close kin to rev-vdW-DF2, so their agreement shows little, and RPBE has no dispersion, so it binds large fragments too weakly. A star marks what is adsorbed. Each fragment is alone in its cell on a clean face, where a film that grows is crowded and rough. Energies are electronic, with no zero-point energy unless they say so. The slab is Al48Sc16, with its lowest 32 atoms held, in a cell of 1.16 nm² by 22.5 Å, with a dipole correction. Its k-mesh is 2×2 shifted for structures and 3×3 shifted for energies, which are extrapolated from a Gaussian smearing of 0.2 eV. Each energy had a search for lower electronic states. rev-vdW-DF2's also tested for a magnet, and the other methods have spin only where it found one. Wavenumbers are with the slab held still, so by the reduced mass the stretch of a bond to one of its atoms is too low, by up to about half where that atom is much the lighter. Reactants and products are each at their lowest found, and apart, from runs that aren't among those timed here. Free molecules and solids were relaxed in rev-vdW-DF2 too, in cells and meshes of their own, and each method has one cutoff for them and the slab. Atoms count as bonded within 1.22 times the sum of their covalent radii plus 0.1 Å, and hollows of different stacking aren't told apart.", "search": "The learned potential PET-MAD began 18 scans and 40 guesses with the bonds half made, and refined the lowest, which it also tried at 24 other places. Another learned potential climbed from 32 copies of the lowest tops. DFT tried 3 of the lowest paths, and a lower one may exist. Moves between sites and conformers are taken to be faster than the step. One calculator jumped between all these structures, which is the likely cause of any warning on its trajectory's energy.", "known_errors": ["Against 15 barriers of small molecules on Ru, Rh, Ir and NiAl, derived from measurements (three are those of functionals that match molecular beams, one of them RPBE), the mean absolute error was 0.41 eV (46% of the mean size) in rev-vdW-DF2, 0.50 (55%) in r²SCAN+rVV10, 0.35 (39%) in optB88-vdW and 0.16 (18%) in RPBE. On average rev-vdW-DF2 put the 7 from the gas 0.56 eV (77%) too low, the 5 splittings on the surface 0.29 eV (31%) too low and the 3 recombinations 0.28 eV (22%) too high. In rev-vdW-DF2, 29 differences between them of over 0.2 eV (0.87 on average) were 58% off, and 86% had the right sign. So rev-vdW-DF2 missed our pass mark (0.2 eV and 25%, with differences under 50% off and 85% right in sign). RPBE met it. Trends between faces are barely tested. No measured case had a halogen, a precursor or a large ligand, or was on Mo or a silicide.", "A random 162 steps were searched again on PET-MAD alone, about three times as hard and from another seed. In rev-vdW-DF2 its top was over 0.1 eV lower (about 14% of a typical barrier) in 24, and that much higher in 11. Only 10 of the lower ones were converged saddles that lead to the products, and those were at most 0.5 eV lower.", "As a test of the program alone, VASP made r²SCAN+rVV10 single points on the same structures for 1099 steps of smaller fragments without spin. Its barriers differed from our DFT code's by a mean 0.004 eV (0.6% of their mean size), and by at most 0.03."], "outcome": "The top is a saddle that was converged on DFT's forces, with a negative curvature along its mode. DFT relaxations from its two sides gave the structures before and after it. Those could stop at 0.05 eV/Å, so either may be a shelf and no true minimum.", "top_above_the_reactants_eV": {"rev-vdW-DF2": 0.92, "r²SCAN+rVV10": 1.0, "optB88-vdW": 0.94, "RPBE": 0.98, "range": "0.08 eV, 8% of their mean size (0.08 eV without RPBE)"}, "top_above_the_free_molecule_eV": {"rev-vdW-DF2": -1.28, "r²SCAN+rVV10": -1.41, "optB88-vdW": -1.3, "RPBE": -0.45, "range": "0.96 eV, 86% of their mean size (0.13 eV without RPBE)", "signs": "agree"}, "reaction_energy_eV": {"rev-vdW-DF2": 0.38, "r²SCAN+rVV10": 0.43, "optB88-vdW": 0.37, "RPBE": 0.46, "range": "0.09 eV, 22% of their mean size (0.06 eV without RPBE)", "signs": "agree"}, "rates": {"about": "By transition-state theory, at kT/h over the highest in free energy of the top and the two sides, with no tunnelling, diffusion or count of equivalent paths. Where two fragments meet, a constant is per site, and is to be multiplied by both coverages. The adsorbate's atoms vibrate harmonically on a rigid slab, with imaginary modes and those under 50 cm⁻¹ raised to that, which understates the entropy of what is loosely bound.", "°C": [200, 300, 400], "forward": {"rev-vdW-DF2_zero_point_change_to_the_top_eV": -0.16, "rev-vdW-DF2_prefactor_over_the_top_at_300_°C_per_s": "6.2e+12", "log10_rate_constant_per_s": {"rev-vdW-DF2": [4.7, 6.1, 7.2], "r²SCAN+rVV10": [3.7, 5.4, 6.5], "optB88-vdW": [4.4, 5.9, 7.0], "RPBE": [4.0, 5.6, 6.7], "range": [1.0, 0.7, 0.7], "range_without_RPBE": [1.0, 0.7, 0.7]}}, "backward": {"rev-vdW-DF2_zero_point_change_to_the_top_eV": -0.01, "rev-vdW-DF2_prefactor_over_the_top_at_300_°C_per_s": "8.4e+12", "log10_rate_constant_per_s": {"rev-vdW-DF2": [7.3, 8.3, 9.1], "r²SCAN+rVV10": [6.9, 8.0, 8.8], "optB88-vdW": [6.9, 8.0, 8.8], "RPBE": [7.6, 8.5, 9.2], "range": [0.7, 0.5, 0.4], "range_without_RPBE": [0.4, 0.3, 0.3]}}, "from_the_gas": {"about": "Of an ideal gas that is trapped at every collision, and then either leaves or takes this step, on 15 sites a nm².", "collisions_per_site_and_s_at_10_Pa": [15000.0, 13000.0, 12000.0], "log10_chance_per_collision": {"rev-vdW-DF2": [0.0, 0.0, 0.0], "r²SCAN+rVV10": [0.0, 0.0, 0.0], "optB88-vdW": [0.0, 0.0, 0.0], "RPBE": [0.0, -0.2, -0.5], "range": [0.0, 0.2, 0.5], "range_without_RPBE": [0.0, 0.0, 0.0]}}}, "in_rev-vdW-DF2": {"apart": {"HCHO*": "C to 1 Al and 1 Sc; O to 1 Al and 1 Sc", "HCO*": "C to 1 Al and 1 Sc; O to 1 Al and 1 Sc", "H*": "H to 2 Al and 1 Sc"}, "along_the_path": {"before": {"eV_against_the_top_on_the_structures_mesh": -0.85, "parting_C1–H2_Å": 1.1, "bonded": "C to 1 Al and 1 Sc; O to 1 Al and 1 Sc"}, "top": {"eV_against_the_top_on_the_structures_mesh": 0.0, "parting_C1–H2_Å": 1.72, "bonded": "C to 1 Al and 1 Sc; H to 1 Al and 1 Sc; O to 1 Al and 1 Sc"}, "after": {"eV_against_the_top_on_the_structures_mesh": -0.38, "parting_C1–H2_Å": 2.88, "bonded": "C to 1 Al and 1 Sc; H to 2 Al and 1 Sc; O to 1 Al and 1 Sc"}}, "at_the_top": {"bonds_to_the_slab_Å": {"C1–Al(s)": [2.01], "C1–Sc(s)": [2.34], "H2–Al(s)": [1.89], "H2–Sc(s)": [1.95], "O4–Al(s)": [1.89], "O4–Sc(s)": [2.25]}, "own_bonds_Å": {"C1–H3": 1.1, "C1–O4": 1.37}, "bader_charge_e": -1.97, "bader_charges_e": {"C1": -0.19, "H2": -0.51, "H3": 0.05, "O4": -1.32}, "work_function_eV": {"clean": 4.43, "with_it": 4.33}, "d_band_centre_of_the_bonded_atoms_when_clean_eV": 1.95, "largest_move_of_a_slab_atom_Å": 0.2, "wavenumbers_cm-1": "810i 237 259 340 368 508 689 953 1027 1212 1281 2960", "structure_Å": "C1 0.00 0.00 1.44; H2 -0.84 -1.46 1.13; H3 0.12 -0.38 2.47; O4 -0.76 1.14 1.38; Sc(s) -1.76 -0.25 -0.09; Al(s) 1.26 -0.30 -0.10; Al(s) -0.37 -2.84 -0.07; Al(s) -0.40 2.38 0.00"}}, "notes": ["No barrier was sought between the gas and its adsorbed state."], "run_times": ["a search for a fragment's poses with the learned potential PET-MAD (68 atoms): 120 s on 16 vCPUs (AMD EPYC).", "a search for a step's saddles with the learned potential PET-MAD (68 atoms): 333 s on 16 vCPUs (AMD EPYC).", "rev-vdW-DF2 search for a saddle and its ends in our DFT code, with the learned potential PET-MAD choosing the steps, 2 runs (68 atoms): 249 to 998 s each on 16 vCPUs (AMD EPYC, Intel Xeon).", "rev-vdW-DF2 relaxation of a slab in our DFT code (64 atoms): 17 s on 16 vCPUs (AMD EPYC).", "rev-vdW-DF2 single point on a slab in our DFT code, with a search for lower electronic states, 3 runs (64 to 68 atoms): 12 to 142 s each on 16 vCPUs (AMD EPYC).", "r²SCAN+rVV10 single point on a slab in our DFT code, with a search for lower electronic states, 2 runs (64 to 68 atoms): 69 to 100 s each on 16 vCPUs (AMD EPYC, Intel Xeon).", "optB88-vdW single point on a slab in our DFT code, with a search for lower electronic states, 2 runs (64 to 68 atoms): 21 to 29 s each on 16 vCPUs (AMD EPYC).", "RPBE single point on a slab in our DFT code, with a search for lower electronic states, 2 runs (64 to 68 atoms): 18 to 25 s each on 16 vCPUs (AMD EPYC).", "searches for saddles and their ends with a learned potential, and not DFT (68 atoms): 11 s on one shared H100.", "rev-vdW-DF2 force constants of an adsorbate by finite differences in our DFT code (68 atoms): 152 s on 16 vCPUs (AMD EPYC)."]}